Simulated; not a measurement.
{"property": "hyperfine couplings of a paramagnetic defect, as ESR and ENDOR would see them", "host": "4H-SiC", "formula": "SiC", "defect": "an interstitial C", "symbol": "C_i", "charge": -1, "spin_S": "1/2", "method": "Every coupling is calculated by DFT, and not measured, in the plane-wave PAW program VASP 6.6.1 (a patched build), with the tensors as in Szász, Hornos, Marsman and Gali (Phys. Rev. B 88, 075202). Each is under its method's name: the screened hybrid HSE06; DD-PBE0, an unscreened hybrid with a share of 1/ε∞ = 0.151 of exact exchange (with ε∞ from r²SCAN in our DFT code); the meta-GGA r²SCAN; or the GGA PBEsol. With less exact exchange a trapped carrier tends to spread further. The cell has 160 sites, on r²SCAN's lattice from our DFT code, with the Γ point alone, a cutoff of 400 eV and the PAW files C and Si_GW. The starting structure and the spin came from an earlier search over sites, shapes and spins, in r²SCAN and HSE06 in our DFT code. HSE06 relaxed it at that spin, aiming at forces under 0.05 eV/Å. Each method was then made self-consistent at that one structure and spin, from HSE06's orbitals. To show the one k-point's error, which is probably smaller in the hybrids, PBEsol was also run on a 2×2×2 Monkhorst–Pack mesh. The contact term includes VASP's perturbative term for the core's polarisation at C, which VASP finds with a GGA's potential in every method. It leaves out the frozen core's polarisation at Si. The calculation is scalar-relativistic, with no spin–orbit coupling, and so has no g shift and no orbital term. It has no vibrations either. Nuclear spins, moments and abundances are from EasySpin's table, after Stone (IAEA INDC(NDS)-0658 and 0650).", "lab_check": "For nuclei other than transition-metal guests' own, the method passed its check against 73 measured couplings of 45 centres: HSE06's median error in a coupling's size was 7%, with 65 within 30%. DD-PBE0's was 7%, r²SCAN's 10% and PBEsol's 19%. HSE06's median error in 16 measured quadrupole couplings' sizes was 8%, and 58 of 71 centres had the point group of their source's model. Signs weren't checked, and many of the measured values were read from abstracts or from others' tables. Another 8 measured centres have no finished calculation.", "known_error": "In tests in HSE06 on a few centres, the largest coupling of the atom with the most spin changed by up to 7% in a cell twice as large (5 centres, in SiC, AlN, Si₃N₄ and HfO₂), by up to 3% with a higher cutoff and finer grids (9 centres), and by under 1% when relaxed further (10). In the first two of those tests, weaker couplings changed by up to 11% and 6%. All of those were at the Γ point. For five more centres in smaller cells of InGaZnO₄, In₂O₃ and ZnO, three of them at a mean-value point, the higher cutoff and finer grids changed none by over 4%. In narrower gaps the spin reaches further, and the errors are larger: for Se⁺ in Si, in PBEsol, 512 sites on a mesh changed the nearest Si's coupling by about 20%, and a weaker one by over a factor of two. Each PAW file was tested on a few small radicals or free ions, against all-electron X2C in PySCF in the same functional, with the coupling's operator by our own code. Each isotope below has VASP's error in a for the worst test with s-like spin, and for the worst with pure p or d spin, whose a comes from polarisation alone, where there was such a test. Those errors are percentages of the all-electron HSE06 value, and a positive one lies on the side away from zero. With p or d spin, much of r²SCAN's and PBEsol's difference from HSE06 in a is this error in the core's treatment, so b and the atoms' spins compare the functionals more fairly. The field gradients weren't tested in that way. Quadrupole couplings of B, Zn, Ga, Ge and In may be somewhat off. Searching 61 defects again, with three times the random moves, found a lower state at 7 of their 183 stable charges (4%).", "definitions": "Couplings are for H = S·A·I, with the state's whole spin S, and include the sign of the isotope's magnetic moment. The isotropic part a is the contact term. The axial part b is half of the dipolar principal value of largest size, so an axial tensor has a + 2b along its axis and a − b across it. At g = 2, 28.0 MHz splits a line by 1 mT. Vzz is the electric field gradient's principal value of largest size, and η is |Vxx − Vyy|/|Vzz|. In the methods other than HSE06, b and Vzz are from the principal values whose axes lie nearest to HSE06's. An atom's spin is the net spin, in electrons, of all the space that is nearer to it than to any other atom, so a vacancy's is shared among its neighbours. The parts by angular momentum are those within its PAW sphere, which misses much of a diffuse orbital and can take in some of a neighbour's. Places are in Å from the defect's middle. They and the axes are in the Cartesian frame of the primitive cell below. A small v is a vacancy.", "structure_in_HSE06": {"in_words": "One C lies 0.90 Å from a 4-fold site of C, with 1 C at 1.43 Å and 3 Si at 1.78 to 2.03 Å. Of the host's other atoms, these have drawn apart: C–Si from 1.89 to 2.53 Å and C–Si from 1.89 to 2.52 Å.", "atoms_as_element_x_y_z_spin": ["C 0.00 0.00 0.00 0.09", "C 0.78 0.45 -1.11 0.60", "Si -1.40 1.10 -0.01 0.03", "Si 0.26 -1.76 -0.02 0.03", "Si 0.33 0.19 2.00 0.00", "Si 2.12 1.22 -0.21 0.01", "C -1.32 1.16 1.85 0.02", "C 0.35 -1.73 1.85 0.02"]}, "spin_on_all_atoms_by_element": {"HSE06": {"C": 0.85, "Si": 0.15}, "DD-PBE0": {"C": 0.84, "Si": 0.16}, "r²SCAN": {"C": 0.86, "Si": 0.14}, "PBEsol": {"C": 0.81, "Si": 0.19}, "PBEsol on the mesh": {"C": 0.81, "Si": 0.19}}, "isotopes": {"¹³C": {"I": "1/2", "γ/2π_MHz/T": 10.708, "natural_abundance_percent": 1.07, "tests_on_radicals": {"with s-like spin": {"all_electron_a_in_HSE06_MHz": 288, "VASP's_error_percent": {"HSE06": 1, "r²SCAN": 9, "PBEsol": 5}}, "with pure p spin": {"all_electron_a_in_HSE06_MHz": 83.2, "VASP's_error_percent": {"HSE06": 5, "r²SCAN": 40, "PBEsol": 19}}, "VASP's_error_in_b_in_HSE06_percent": 3}}, "²⁹Si": {"I": "1/2", "γ/2π_MHz/T": -8.465, "natural_abundance_percent": 4.6832, "tests_on_radicals": {"with s-like spin": {"all_electron_a_in_HSE06_MHz": -416, "VASP's_error_percent": {"HSE06": 1, "r²SCAN": -5, "PBEsol": 2}}, "with pure p spin": {"all_electron_a_in_HSE06_MHz": -145, "VASP's_error_percent": {"HSE06": 3, "r²SCAN": -15, "PBEsol": 8}}, "VASP's_error_in_b_in_HSE06_percent": -1}}}, "about_the_shells": "No symmetry was imposed on the runs. The approximate point group has those of the crystal's operations that keep the nearby atoms within 0.07 Å (0.2 Å in a flexible network, if its bonds match), and the main spins and their couplings within 15%, in HSE06 or on a mesh if one was run. Spins and tensors are averaged over it, since the supercell and its k-point often have less symmetry than the defect. Where they split like nuclei by more than that, the group found is too low. A shell is the nuclei of one element that lie about as far from the defect's middle and whose principal values match within about 5% of the largest, by symmetry or by chance. Its values are their mean, and its place, neighbours and axis are those of one of them. Only the defect's own atoms, those with the most spin and the most strongly coupled are given, and none that lies nearly as close to the defect's image in the next cell. The values are for one frozen structure, whose spin can be gathered on fewer atoms than ESR finds. A real centre that hops or tunnels between like distortions shows their average, and one on another of the host's sites may differ.", "approximate_point_group": "Cs", "shells": [{"nucleus": "¹³C", "count": 1, "role": "the defect's own", "place_Å": "0.00 0.00 0.00", "from_the_nearest_atom_with_the_most_spin_Å": 1.43, "neighbours": "1 C at 1.43 Å and 3 Si at 1.78 to 2.03 Å", "spin_on_each_atom": {"HSE06": 0.088, "DD-PBE0": 0.09, "r²SCAN": 0.086, "PBEsol": 0.094, "PBEsol on the mesh": 0.098}, "spin_in_its_sphere_in_HSE06": {"s": 0.001, "p": 0.05}, "isotropic_a_MHz": {"HSE06": -6.49, "DD-PBE0": -6.39, "PBEsol": -5.41, "PBEsol on the mesh": -5.06}, "core's_part_of_a_in_HSE06_MHz": -11.4, "axial_b_MHz": {"HSE06": 11.4, "DD-PBE0": 11.3, "r²SCAN": 11.0, "PBEsol": 11.1, "PBEsol on the mesh": 11.6}, "principal_values_in_HSE06_MHz": [-19.2, -16.5, 16.2], "axis_of_b_in_HSE06": "-0.50 0.87 0.00"}, {"nucleus": "¹³C", "count": 1, "role": "the one with the most spin in HSE06", "place_Å": "0.78 0.45 -1.11", "neighbours": "1 C at 1.43 Å and 2 Si at 1.78 Å", "spin_on_each_atom": {"HSE06": 0.603, "DD-PBE0": 0.584, "r²SCAN": 0.606, "PBEsol": 0.528, "PBEsol on the mesh": 0.526}, "spin_in_its_sphere_in_HSE06": {"s": 0.019, "p": 0.319}, "isotropic_a_MHz": {"HSE06": 56.4, "DD-PBE0": 48.7, "r²SCAN": 102, "PBEsol": 37.0, "PBEsol on the mesh": 37.0}, "core's_part_of_a_in_HSE06_MHz": -67.9, "axial_b_MHz": {"HSE06": 58.0, "DD-PBE0": 56.7, "r²SCAN": 60.6, "PBEsol": 50.7, "PBEsol on the mesh": 50.4}, "principal_values_in_HSE06_MHz": [173, -2.25, -0.97], "axis_of_b_in_HSE06": "-0.50 0.87 0.00"}, {"nucleus": "²⁹Si", "count": 2, "place_Å": "-1.40 1.10 -0.01", "from_the_nearest_atom_with_the_most_spin_Å": 2.53, "neighbours": "4 C at 1.78 to 1.90 Å", "spin_on_each_atom": {"HSE06": 0.035, "DD-PBE0": 0.035, "r²SCAN": 0.034, "PBEsol": 0.037, "PBEsol on the mesh": 0.038}, "spin_in_its_sphere_in_HSE06": {"s": 0.011, "p": 0.018, "d": 0.007}, "isotropic_a_MHz": {"HSE06": -105, "DD-PBE0": -105, "r²SCAN": -108, "PBEsol": -106, "PBEsol on the mesh": -105}, "axial_b_MHz": {"HSE06": -7.39, "DD-PBE0": -7.4, "r²SCAN": -7.14, "PBEsol": -7.26, "PBEsol on the mesh": -7.33}, "principal_values_in_HSE06_MHz": [-120, -98.3, -97.3], "axis_of_b_in_HSE06": "0.84 -0.54 -0.11"}, {"nucleus": "²⁹Si", "count": 1, "place_Å": "0.43 0.25 -2.84", "from_the_nearest_atom_with_the_most_spin_Å": 1.78, "neighbours": "4 C at 1.78 to 1.90 Å", "spin_on_each_atom": {"HSE06": 0.017, "DD-PBE0": 0.018, "r²SCAN": 0.013, "PBEsol": 0.02, "PBEsol on the mesh": 0.021}, "spin_in_its_sphere_in_HSE06": {"s": -0.004, "p": -0.009, "d": 0.015}, "isotropic_a_MHz": {"HSE06": 34.9, "DD-PBE0": 31.5, "r²SCAN": 36.7, "PBEsol": 23.9, "PBEsol on the mesh": 24.1}, "axial_b_MHz": {"HSE06": 0.78, "DD-PBE0": 0.65, "r²SCAN": 0.92, "PBEsol": 0.4, "PBEsol on the mesh": 0.42}, "principal_values_in_HSE06_MHz": [36.5, 34.2, 34.0], "axis_of_b_in_HSE06": "0.04 0.02 1.00"}, {"nucleus": "²⁹Si", "count": 1, "place_Å": "2.12 1.22 -0.21", "from_the_nearest_atom_with_the_most_spin_Å": 1.78, "neighbours": "4 C at 1.78 to 1.90 Å", "spin_on_each_atom": {"HSE06": 0.01, "DD-PBE0": 0.011, "r²SCAN": 0.007, "PBEsol": 0.014, "PBEsol on the mesh": 0.013}, "spin_in_its_sphere_in_HSE06": {"s": -0.003, "p": -0.008, "d": 0.012}, "isotropic_a_MHz": {"HSE06": 31.2, "DD-PBE0": 28.4, "r²SCAN": 31.5, "PBEsol": 22.2, "PBEsol on the mesh": 21.7}, "axial_b_MHz": {"HSE06": 0.49, "DD-PBE0": 0.4, "r²SCAN": 0.59, "PBEsol": 0.23, "PBEsol on the mesh": 0.26}, "principal_values_in_HSE06_MHz": [32.2, 30.8, 30.7], "axis_of_b_in_HSE06": "0.71 0.41 0.57"}, {"nucleus": "¹³C", "count": 2, "place_Å": "1.95 -0.70 -3.38", "from_the_nearest_atom_with_the_most_spin_Å": 2.79, "neighbours": "4 Si at 1.86 to 1.89 Å", "spin_on_each_atom": {"HSE06": 0.024, "DD-PBE0": 0.024, "r²SCAN": 0.024, "PBEsol": 0.025, "PBEsol on the mesh": 0.026}, "spin_in_its_sphere_in_HSE06": {"s": 0.003, "p": 0.011}, "isotropic_a_MHz": {"HSE06": 16.4, "DD-PBE0": 15.8, "r²SCAN": 17.3, "PBEsol": 13.9, "PBEsol on the mesh": 15.6}, "core's_part_of_a_in_HSE06_MHz": -1.98, "axial_b_MHz": {"HSE06": 2.48, "DD-PBE0": 2.5, "r²SCAN": 2.54, "PBEsol": 2.5, "PBEsol on the mesh": 2.6}, "principal_values_in_HSE06_MHz": [21.4, 14.0, 13.9], "axis_of_b_in_HSE06": "-0.65 0.35 0.67"}, {"nucleus": "¹³C", "count": 2, "place_Å": "3.56 0.21 -0.81", "from_the_nearest_atom_with_the_most_spin_Å": 2.8, "neighbours": "4 Si at 1.85 to 1.89 Å", "spin_on_each_atom": {"HSE06": 0.018, "DD-PBE0": 0.019, "r²SCAN": 0.019, "PBEsol": 0.02, "PBEsol on the mesh": 0.019}, "spin_in_its_sphere_in_HSE06": {"s": 0.002, "p": 0.009}, "isotropic_a_MHz": {"HSE06": 15.2, "DD-PBE0": 15.2, "r²SCAN": 16.5, "PBEsol": 15.7, "PBEsol on the mesh": 15.6}, "core's_part_of_a_in_HSE06_MHz": -1.38, "axial_b_MHz": {"HSE06": 1.95, "DD-PBE0": 1.96, "r²SCAN": 2.03, "PBEsol": 1.94, "PBEsol on the mesh": 1.91}, "principal_values_in_HSE06_MHz": [19.1, 13.3, 13.1], "axis_of_b_in_HSE06": "0.98 -0.17 -0.14"}, {"nucleus": "¹³C", "count": 2, "place_Å": "-1.32 1.16 1.85", "from_the_nearest_atom_with_the_most_spin_Å": 3.7, "neighbours": "4 Si at 1.82 to 1.92 Å", "spin_on_each_atom": {"HSE06": 0.018, "DD-PBE0": 0.018, "r²SCAN": 0.018, "PBEsol": 0.021, "PBEsol on the mesh": 0.022}, "spin_in_its_sphere_in_HSE06": {"s": 0.002, "p": 0.008}, "isotropic_a_MHz": {"HSE06": 10.4, "DD-PBE0": 9.94, "r²SCAN": 10.9, "PBEsol": 8.66, "PBEsol on the mesh": 10.0}, "core's_part_of_a_in_HSE06_MHz": -1.58, "axial_b_MHz": {"HSE06": 1.98, "DD-PBE0": 2.04, "r²SCAN": 2.01, "PBEsol": 2.15, "PBEsol on the mesh": 2.28}, "principal_values_in_HSE06_MHz": [14.4, 8.44, 8.37], "axis_of_b_in_HSE06": "-0.36 0.24 0.90"}], "agreement_between_methods": {"about": "Each is against HSE06. The overlap is 1 − Σ|s − s′|/Σ(|s| + |s′|) over all atoms, and is 1 where their spins are the same. The counts and the mean are over the shells above that have a principal value of 5 MHz or more in HSE06, and the mean is of the changes' sizes, in the principal value whose axis lies nearest to that of HSE06's largest.", "DD-PBE0": {"overlap_of_the_atoms'_spins": 0.98, "shells_with_the_same_sign_of_a": "8 of 8", "same_strongest_shell": true, "mean_change_in_the_largest_principal_value_percent": 4}, "r²SCAN": {"overlap_of_the_atoms'_spins": 0.99, "shells_with_the_same_sign_of_a": "7 of 8", "same_strongest_shell": true, "mean_change_in_the_largest_principal_value_percent": 14}, "PBEsol": {"overlap_of_the_atoms'_spins": 0.92, "shells_with_the_same_sign_of_a": "8 of 8", "same_strongest_shell": true, "mean_change_in_the_largest_principal_value_percent": 14}}, "host_crystal": {"space_group": "P6_3mc", "primitive_cell_Å": ["3.0779 0.0000 0.0000", "-1.5390 2.6655 0.0000", "0.0000 0.0000 10.0772"], "supercell_matrix": [[0, 4, 0], [2, -1, -1], [-5, -2, 0]], "nearest_image_Å": 12.3}, "run_times": ["a rough start in PBEsol or PBEsol+U, an HSE06 relaxation, and the couplings in HSE06 and then in the three other methods, and in PBEsol on a mesh, in VASP (161 atoms): 2,736 s on 16 vCPUs (AMD EPYC)."]}